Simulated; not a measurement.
{"formula": "TiMnAl", "space_group": "Amm2", "property": "electric field gradients and quadrupole couplings", "method": {"name": "r²SCAN", "program": "dft", "known_error": "In our tests on 74 crystals, none a known magnet or with a U, 83 quadrupole couplings lay typically 10% from the measured ones, but small ones can be far off, and in four salts with nearly degenerate d orbitals Fe's Mössbauer splittings were mostly 1.6 to 3 times too large."}, "notes": ["The gradients are for atoms at rest. Vzz is the tensor's principal value of largest size. A coupling is the size of eQVzz/h, for the isotope's tabulated quadrupole moment Q (Stone, IAEA, INDC(NDS)-0833, 2021). A site's number counts its element's sites in the structure's order.", "The remaining notes are on the crystal's structure and ground state.", "r²SCAN can give a metal moments that are too large, or that the real one lacks, and can choose the wrong order.", "r²SCAN's large moments on Mn made several metals' volumes over 5% too large in our tests."], "caution": "Some of these results are doubtful; see the notes after them.", "structure": {"cell": {"a": 8.218, "b": 5.045, "c": 8.785}, "sites": [["Ti", "4c", 0.1797, 0, 0], ["Ti", "4c", 0.3098, 0, 0.3364], ["Mn", "2a", 0, 0, 0.4971], ["Mn", "2b", 0.5, 0, 0.8383], ["Mn", "4d", 0, 0.2356, 0.2546], ["Al", "4c", 0.2435, 0, 0.6739], ["Al", "4e", 0.5, 0.244, 0.0824]], "relaxed_in": "r²SCAN", "starting_structure": "a calculated one from the Materials Project"}, "values": {"sites": {"Ti1": {"Vzz_1e21_V_per_m2": 0.72, "asymmetry": 0.67, "isotope": "49Ti", "quadrupole_coupling_size_MHz": 4.32, "highest_NQR_line_MHz": 0.88}, "Ti2": {"Vzz_1e21_V_per_m2": 2.01, "asymmetry": 0.44, "isotope": "49Ti", "quadrupole_coupling_size_MHz": 12.0, "highest_NQR_line_MHz": 2.52}, "Mn1": {"Vzz_1e21_V_per_m2": -2.69, "asymmetry": 0.66, "isotope": "55Mn", "quadrupole_coupling_size_MHz": 21.4, "highest_NQR_line_MHz": 6.0}, "Mn2": {"Vzz_1e21_V_per_m2": -0.71, "asymmetry": 0.03, "isotope": "55Mn", "quadrupole_coupling_size_MHz": 5.68, "highest_NQR_line_MHz": 1.7}, "Mn3": {"Vzz_1e21_V_per_m2": -3.09, "asymmetry": 0.91, "isotope": "55Mn", "quadrupole_coupling_size_MHz": 24.7, "highest_NQR_line_MHz": 6.62}, "Al1": {"Vzz_1e21_V_per_m2": -1.4, "asymmetry": 0.27, "Vzz_axis": "towards a neighbouring Mn", "isotope": "27Al", "quadrupole_coupling_size_MHz": 4.97, "highest_NQR_line_MHz": 1.47}, "Al2": {"Vzz_1e21_V_per_m2": -1.85, "asymmetry": 0.09, "Vzz_axis": "towards a neighbouring Mn", "isotope": "27Al", "quadrupole_coupling_size_MHz": 6.56, "highest_NQR_line_MHz": 1.96}}}, "ground_state": {"method": "r²SCAN", "program": "dft", "energy_above_hull_meV_per_atom": 56, "magnetic_order": "ferrimagnetic", "kind_of_order_is_decided_in_this_method": false}, "notes_on_the_results": {"notes": ["By Löwdin's projections, Al1's p orbital along the axis of Vzz holds 0.96 electrons, and the two across it 0.93 each on average; Al2's p orbital along the axis of Vzz holds 0.95 electrons, and the two across it 0.86 each on average. These counts move charge from anions to cations, so they compare only between sites with like neighbours, and to about 0.03 electron. In our tests an imbalance of under 0.2 electron followed the gradient poorly.", "At Ti1, Ti2, Mn1, Mn2 and Mn3, a coarser mesh of k-points may change the gradient by up to a quarter, or by 0.04 × 10²¹ V/m² where it is small.", "The gradients are those of the magnetic state, whose order, uneven filling of the orbitals or slight distortion can give a site a gradient or an asymmetry that the structure's symmetry forbids. Where it makes a site's atoms differ, the largest is given. Vzz runs from −1.85 to −1.42 at Al2 and from −3.09 to −2.46 at Mn3. An NQR line leaves out the hyperfine field of that order, which would split it.", "Where the asymmetry is near 1, Vzz's sign and axis say little.", "The remaining notes are on the crystal's structure and ground state.", "The magnetic order is undecided, since the lowest states are too close to rank with confidence.", "In its magnetic order, a distortion strains the crystal by up to 1.0% and shifts atoms by up to 0.03 Å, which is averaged out in the structure that is given."]}, "run_times": {"this_property": ["r²SCAN single point with electric field gradients, 2 runs (12 atoms, spin-polarised): 83 s (480 k-points) and 2.6 min (1,024 k-points) on 16 vCPUs (AMD EPYC).", "r²SCAN single point (12 atoms, 480 k-points, spin-polarised): 2.5 min on 16 vCPUs (AMD EPYC).", "Together these used 1.7 vCPU-hours."]}}